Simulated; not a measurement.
{"formula": "MnGa2Cl8", "space_group": "C2/m", "property": "relaxed structure and formation energy", "method": {"name": "r²SCAN+U+rVV10 (U = 1.7 eV on Mn)", "program": "dft", "known_error": "On oxides and halides with a U in our tests, it missed measured formation enthalpies by 0.03 eV per atom and volumes by 2% on average. Its competing phases and elements may have used any of our builds. Put on one zero, their energies agreed within 0.13 meV per atom in nine of ten, but about one magnetic run in fifty ended in another state."}, "notes": ["A learned potential took the relaxation's first steps, and DFT finished it. No distortion of lower symmetry was looked for, except any that an order of spins or orbitals brings, so the crystal may be unstable against one.", "The hull is built from a list of measured and predicted phases of these elements, in the same method. Most of those were relaxed by a learned potential and then loosely by DFT, which in a few left the potential's cell as it was.", "The energies of the metals with a U, and of O₂, F₂ and Cl₂, each have a shift that is fitted to measured formation enthalpies.", "A label such as Cl1 counts that element's sites, in the structure's order.", "The formation energy is relative to Mn's fitted energy, α-Ga and Cl₂'s fitted energy.", "Its gap is called direct or indirect in the zone of the magnetic cell, which is twice as large as the crystal's primitive cell and folds its bands.", "In our tests on five chlorides and bromides, the gap in r²SCAN with a U was up to 1.5 eV too narrow.", "r²SCAN+U+rVV10 can choose the wrong magnetic order, or give one to a crystal that really has none."], "values": {"formation_energy_eV_per_atom": -1.391, "energy_above_hull_meV_per_atom": 8, "band_gap_eV": 4.06, "gap_is_direct": true, "least_direct_gap_eV": 4.06, "density_g_per_cm3": 2.78, "volume_Å3_per_atom": 25.93, "magnetic_order": "antiferromagnetic", "kind_of_order_is_decided_in_this_method": true, "net_moment_μB_per_formula_unit": 0.0, "dimensions_of_bonding": 1, "is_polar": false, "nearest_neighbours_Å": {"Ga–Cl": 2.13, "Mn–Cl": 2.54}, "neighbours": {"Mn": "6 Cl (4 at 2.54 and 2 at 2.58 Å) [MnCl₆ octahedron, angles 83 to 97°]", "Ga": "4 Cl (1 at 2.13, 1 at 2.20 and 2 at 2.22 Å) [GaCl₄ tetrahedron, angles 99 to 114°]", "Cl1": "1 Ga at 2.20 Å and 1 Mn at 2.58 Å (Ga–Cl–Mn 126°)", "Cl2": "1 Ga at 2.13 Å", "Cl3": "1 Ga at 2.22 Å and 1 Mn at 2.54 Å (Ga–Cl–Mn 88°)"}, "shortest_distances_of_other_pairs_Å": {"Mn–Ga": 3.31}, "lowest_mixture_of_other_formulas": [{"formula": "GaCl3", "space_group": "P2_1/c", "share_of_atoms": 0.727, "formation_energy_eV_per_atom": -1.282, "structure_is_by_analogy": true}, {"formula": "MnCl2", "space_group": "R-3m", "share_of_atoms": 0.273, "formation_energy_eV_per_atom": -1.635, "structure_is_from": "the Materials Project"}], "energy_above_that_mixture_meV_per_atom": -13}, "structure": {"cell": {"a": 12.615, "b": 7.573, "c": 5.987, "beta": 94.26}, "sites": [["Mn", "2a", 0, 0, 0], ["Ga", "4i", 0.1815, 0, 0.6282], ["Cl", "4i", 0.1723, 0, 0.2595], ["Cl", "4i", 0.3451, 0, 0.7434], ["Cl", "8j", 0.0892, 0.2225, 0.7574]], "relaxed_in": "r²SCAN+U+rVV10 (U = 1.7 eV on Mn)", "before_relaxation": {"source": "a calculated one, made by putting other elements into a structure from the Materials Project or the Crystallography Open Database and relaxing it with the learned potential PET-OMat", "space_group": "C2/m", "cell": {"a": 13.098, "b": 8.79, "c": 6.075, "beta": 92.2}, "sites": [["Mn", "2a", 0, 0, 0], ["Ga", "4i", 0.1791, 0, 0.6238], ["Cl", "4i", 0.1654, 0, 0.2585], ["Cl", "4i", 0.3372, 0, 0.727], ["Cl", "8j", 0.0893, 0.1925, 0.7646]]}}, "notes_on_the_results": {"notes": ["The lowest orders that were compared lie within 1 meV per magnetic atom of each other, so in this method the crystal would order only below about 10 K, if at all, unless other pairs of spins couple more strongly.", "Through its 6 Cl, Mn shares edges with 2 Ga, and corners with 2 Ga. Through its 4 Cl, Ga shares an edge with 1 Mn, and a corner with 1 Mn.", "The strongest bonds, judged by their lengths, form chains, and the shortest contact between those is Cl–Cl at 3.68 Å.", "The crystal lies 8 meV per atom above another structure of this formula, one from Alexandria in space group C2/c. That structure has a formation energy of −1.399 eV per atom and 25.5 Å³ per atom, and is listed with 22 atoms in its primitive cell. On its own mesh of k-points, that structure's gap is 4.1 eV in r²SCAN+U+rVV10 (a full calculation may find another magnetic order, and a gap that differs by about 1 eV).", "The GaCl₃ in the mixture lies 5 meV per atom below a measured form, which is in space group C2/m (COD 8103997).", "Occupations of the d shells' natural orbitals, out of 1 for each spin, with U = 1.7 eV on Mn: Mn, majority 1.00 × 4, 0.99 and minority 0.10, 0.09, 0.02 × 3."]}, "run_times": {"relaxation_and_ground_state": ["r²SCAN+U+rVV10 single point, 5 runs (11 atoms, spin-polarised): from 12 s (30 k-points, light settings) to 20 s (30 k-points) on 4 vCPUs (Intel Xeon), summing to 76 s.", "r²SCAN+U+rVV10 single point, 11 runs (spin-polarised, light settings): from 3 s (22 atoms, 16 k-points) to 20 s (22 atoms, 40 k-points) on 16 vCPUs, summing to 1.9 min.", "r²SCAN+U+rVV10 relaxation, 5 runs (spin-polarised): from 7 s (11 atoms, 30 k-points, 2 steps) to 28 s (11 atoms, 30 k-points, 10 steps) on 16 vCPUs, summing to 83 s.", "r²SCAN+U+rVV10 single point with band energies, 2 runs (22 atoms, 75 k-points, spin-polarised): 9 s (bands at 5 k-points) and 54 s (bands at 46 k-points) on 16 vCPUs.", "Together these used 74 vCPU-minutes."]}}